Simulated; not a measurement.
{"formula": "InTaO4", "space_group": "P2/c", "property": "the elastic constants, and the bulk, shear and Young's moduli", "method": {"name": "small strains, starting from the crystal as relaxed in r²SCAN+D4", "program": "our DFT code", "run_in": "r²SCAN+D4", "as_run": ["Our DFT code strained the relaxed crystal, in r²SCAN+D4."], "in_general": "The cell is strained slightly along each independent direction, its atoms are relaxed, and the elastic constants are read from the stresses, in the ground state's own method and magnetic order. The moduli are Hill's means for a dense polycrystal at 0 K. They say how a perfect crystal gives at first, and nothing of when it yields or breaks. Our DFT code, VASP or ABINIT gives the forces and stresses, and our own scripts fit the constants to them. Outside our DFT code they also relax the atoms, and they correct VASP's stress for its cutoff."}, "notes": ["Our DFT code strained the relaxed crystal, in r²SCAN+D4."], "values": {"bulk_modulus_in_GPa": 192, "shear_modulus_in_GPa": 77, "Young's_modulus_in_GPa": 203}, "structure": {"cell": {"a": 4.835, "b": 5.785, "c": 5.158, "beta": 91.3}, "sites": [["In", "2e", 0, 0.1776, 0.25], ["Ta", "2f", 0.5, 0.6737, 0.25], ["O", "4g", 0.2405, 0.1195, 0.599], ["O", "4g", 0.2852, 0.3974, 0.0631]], "relaxed_in": "r²SCAN+D4", "starting_structure": "a measured one from the Crystallography Open Database"}, "notes_on_the_results": {"notes": ["Elastic constants in GPa (atoms relaxed under strains of about 1%, x along a and y in the plane of a and b): C₁₁ = 276, C₁₂ = 160, C₁₃ = 159, C₂₂ = 267, C₂₃ = 118, C₃₃ = 316, C₄₄ = 79.8, C₅₅ = 98.7, C₆₆ = 77.2, C₁₅ = 3.3, C₂₅ = −8.4, C₃₅ = 20.5, C₄₆ = −11.2.", "A polycrystal, by Hill's mean: bulk modulus 192 GPa, shear modulus 76.9 GPa, Young's modulus 203 GPa, Poisson's ratio 0.32.", "A scan of these strained cells with the program dftd4 found no sharp step in D4."]}, "run_times": {"this_calculation": ["Our DFT code, r²SCAN+D4 relaxation in a fixed cell for the elastic constants, 9 runs (12 atoms, 150 k-points): from 14 s (3 steps) to 62 s (7 steps) on 16 vCPUs, summing to 4.6 min.", "dftd4, D4 dispersion coefficients under strain (12 atoms): 2 s on 4 vCPUs (AMD EPYC).", "Together these used 74 vCPU-minutes."]}}